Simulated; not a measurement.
{"formula": "NaTl2AsF6", "space_group": "Fm-3m", "property": "effective masses", "method": {"name": "r²SCAN without spin–orbit coupling or phonons, as the bare bands' conductivity masses, averaged over each edge's carriers at 300 K", "program": "The DFT code and BoltzTraP2 26.3.1"}, "notes": ["The distance to the next band is the least at one k-point, among the states within 0.1 eV of the edge.", "Spin–orbit coupling on its heavy atoms can change the masses markedly.", "Coordinates of k are in the reciprocal axes of the conventional cell.", "The remaining notes are on the crystal's structure and ground state.", "Without spin–orbit coupling, the gap in r²SCAN of a halide of Tl or Pb is typically about 10% too narrow.", "With spin–orbit coupling a gap in r²SCAN is usually too narrow, so it needn't be nearer the real one than the gap without."], "caution": "Some of these results are doubtful; see the notes after them.", "values": {"electron_mass_mₑ": 1.1, "electron_density_of_states_mass_mₑ": 6.5, "effective_density_of_conduction_states_at_300_K_per_cm3": 4.2e+20, "conduction_bottom_at": "X", "distance_to_the_next_conduction_band_eV": 0.39, "hole_mass_mₑ": 9.9, "hole_density_of_states_mass_mₑ": 22, "effective_density_of_valence_states_at_300_K_per_cm3": 2.7e+21, "valence_top_at": "near k = (1, 0.48, 0)", "distance_to_the_next_valence_band_eV": 1.32}, "structure": {"cell": {"a": 8.632}, "sites": [["Na", "4a", 0, 0, 0], ["Tl", "8c", 0.25, 0.25, 0.25], ["As", "4b", 0.5, 0.5, 0.5], ["F", "24e", 0.2617, 0, 0]], "relaxed_in": "r²SCAN", "starting_structure": "a calculated one from the Open Quantum Materials Database"}, "ground_state": {"method": "r²SCAN", "program": "dft", "energy_above_hull_meV_per_atom": 53, "magnetic_order": "none"}, "notes_on_the_results": {"notes": ["The remaining notes are on the crystal's structure and ground state.", "The crystal's relaxation began in space group R-3 with 10 atoms in the primitive cell, and ended within 0.03 Å of the higher symmetry of space group Fm-3m."], "on_the_method": {"known_error": "We have no test on bands as narrow as its holes', whose masses depend strongly on the functional, and whose real carriers often hop as small polarons."}}, "run_times": {"this_property": ["r²SCAN single point with band energies, 3 runs (10 atoms, 4×4×4 k-mesh): from 7 s (bands at 1 k-point) to 13 s (bands at 81 k-points) on 4 vCPUs (Intel Xeon), summing to 29 s.", "r²SCAN single point with band energies, 4 runs (10 atoms, 4×4×4 k-mesh): from 6 s (bands at 278 k-points) to 11 s (bands at 320 k-points) on 16 vCPUs, summing to 33 s.", "BoltzTraP2, band interpolation and Boltzmann transport (10 atoms, 4 bands, 655 irreducible k-points): 26 s on 4 vCPUs (Intel Xeon).", "Together these used 12 vCPU-minutes."]}}